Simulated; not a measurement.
{"formula": "RbTl(BF4)2", "space_group": "R-3m", "property": "effective masses", "method": {"name": "r²SCAN without spin–orbit coupling or phonons, as the bare bands' conductivity masses, averaged over each edge's carriers at 300 K", "program": "The DFT code and BoltzTraP2 26.3.1"}, "notes": ["A carrier's mass is the harmonic mean over directions.", "The distance to the next band is the least at one k-point, among the states within 0.1 eV of the edge.", "Spin–orbit coupling on its heavy atoms can change the masses markedly.", "Values are capped at 50 mₑ. A heavier mass is only rough, and the interpolation's noise can make it far too light.", "Coordinates of k are in the reciprocal axes of the conventional cell.", "The remaining notes are on the crystal's structure and ground state.", "Without spin–orbit coupling, the gap in r²SCAN of a halide of Tl or Pb is typically about 10% too narrow.", "With spin–orbit coupling a gap in r²SCAN is usually too narrow, so it needn't be nearer the real one than the gap without."], "caution": "Some of these results are doubtful; see the notes after them.", "structure": {"cell": {"a": 5.317, "c": 22.977}, "sites": [["Rb", "3a", 0, 0, 0], ["Tl", "3b", 0, 0, 0.5], ["B", "6c", 0, 0, 0.2539], ["F", "6c", 0, 0, 0.315], ["F", "18h", 0.1435, 0.8565, 0.7665]], "relaxed_in": "r²SCAN", "starting_structure": "a calculated one, made by putting other elements into a structure from the Materials Project or the Crystallography Open Database and relaxing it with the learned potential PET-OMat"}, "values": {"electron_mass_mₑ": 0.91, "electron_masses_by_direction_mₑ": {"in the ab plane": 0.86, "along c": 1.1}, "electron_density_of_states_mass_mₑ": 0.89, "effective_density_of_conduction_states_at_300_K_per_cm3": 2.1e+19, "conduction_bottom_at": "zone-boundary point k = (0, 0, 1.5)", "distance_to_the_next_conduction_band_eV": 1.92, "hole_mass_mₑ": 5.4, "hole_masses_by_direction_mₑ": {"in the ab plane": 3.6, "along c": "over 50"}, "hole_density_of_states_mass_mₑ": 12, "effective_density_of_valence_states_at_300_K_per_cm3": 1.1e+21, "valence_top_at": "near k = (0.31, 0.35, 0.13)", "distance_to_the_next_valence_band_eV": 0.89}, "ground_state": {"method": "r²SCAN", "program": "dft", "energy_above_hull_meV_per_atom": 11, "magnetic_order": "none"}, "notes_on_the_results": {"notes": ["Holes, whose edge lies at a point near k = (0.31, 0.35, 0.13): 3.63 mₑ in the ab plane and 3500 along c, with a harmonic mean of 5.45. Their density-of-states mass, with all bands and valleys, is 12.2 mₑ. At the edge's own wavevector, the next band lies 1.05 eV lower. Among the states within 0.1 eV of the edge, that vertical distance falls to about 0.89 eV.", "The remaining notes are on the crystal's structure and ground state.", "The crystal's relaxation began in space group R-3 with 12 atoms in the primitive cell, and ended within 0.03 Å of the higher symmetry of space group R-3m."], "on_the_method": {"known_error": "We have no test on bands as narrow as its holes', whose masses depend strongly on the functional, and whose real carriers often hop as small polarons."}}, "run_times": {"this_property": ["r²SCAN single point with band energies, 3 runs (12 atoms, 49 k-points): from 7 s (bands at 1 k-point) to 13 s (bands at 61 k-points) on 4 vCPUs (Intel Xeon), summing to 29 s.", "r²SCAN single point with band energies, 3 runs (12 atoms, 49 k-points): from 6 s to 10 s (both of those: bands at 320 k-points) on 16 vCPUs, summing to 23 s.", "BoltzTraP2, band interpolation and Boltzmann transport (12 atoms, 2 bands, 360 irreducible k-points): 7 s on 4 vCPUs (AMD EPYC).", "Together these used 8.5 vCPU-minutes."]}}